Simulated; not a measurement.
{"film": "amorphous In–Ga–Zn oxide (In:Ga:Zn = 2:1:1)", "defect": "none", "method": "Plane-wave PAW DFT in VASP 6.6.1, with the potentials In_d, Ga_d_GW, Zn, O and H, at 450 eV, in a periodic amorphous cell of about 72 metal atoms, made self-consistent at the one k-point (¼, ¼, ¼). Each run begins with a rough one in PBEsol, which in a charged cell gives a BRMIX warning, as it starts from neutral atoms. Every run is a single point at a structure that r²SCAN relaxed in our DFT code, in a cell that a learned potential had quenched. r²SCAN and LAK are meta-GGAs, and HSE06 is a screened hybrid. A quadrupole coupling, as NMR sees it, is C_Q = eQV_zz/h, where V_zz is the largest principal value in size of the electric field gradient at the nucleus, with the atoms at rest and no spin. η is that tensor's asymmetry, from 0 to 1, and near 1 the sign of C_Q means little. Q is 2.85783 for ²H, −25.58 for ¹⁷O, 772 for ¹¹⁵In, 107 for ⁷¹Ga and 122 for ⁶⁷Zn, in mb (Pyykkö, Mol. Phys. 116, 1328, 2018), the last good to 8%. The cores are frozen, so their polarisation is left out. Semicore r²SCAN frees the s and p shells under the metals' d shells, with their _sv_GW potentials at 520 eV. In, Ga and Zn count as bonded to O within 2.65, 2.35 and 2.5 Å, and to H within 2.45, 2.2 and 2.25, and H to O within 1.3.", "film's_making": "The film is modelled by 8 cubic, periodic and stoichiometric cells of 171 atoms, with no surface and no hydrogen of their own. A learned potential cooled each from a melt, at 10 K/ps from 1,900 to 700 K, at no pressure. r²SCAN relaxed the cells to zero pressure, though a cube keeps a shear stress of about 1 GPa, and aged them: it put a vacancy (neutral, and +2) or a proton at each O, or a hydride beside each metal atom, relaxed, undid that and relaxed again, and kept any form that was over 0.04 eV lower with no O–O or metal–metal bond. A wider search can still find lower ones. A sputtered or ALD film isn't made so, and its structure may differ.", "known_errors": "Against PySCF's r²SCAN with all electrons in 11 small molecules, the gradients at In, Ga and Zn were on average 10 to 12% too small with the usual potentials, and 2 to 4% with semicore ones, which free the next s and p shells. With either they were about 4% too small at O, and 3% too large at H. In four cells of amorphous InGaZnO₄, semicore potentials raised In's by 10%, Ga's by 9% and Zn's by 4%. No value here is corrected for that. In five defects' cells with the usual potentials, a cutoff of 600 eV or four k-points moved an element's in r²SCAN by under 1% on average. No larger cell was tried, and no second code has repeated a film.", "lab_check": "Against seven measured couplings of Zn, Ga and O in crystalline oxides and hydroxides, r²SCAN's median miss was 20%, which misses our bar of 15%, LAK's 20% and HSE06's 18%. r²SCAN's were 20 to 26% too small at three Ga, 43% at the one Zn, and up to 17% too large at three O. With semicore potentials, which we tried afterwards, its median miss was 18%. We found none at In or H, or in a film.", "series": "Quadrupole couplings: perfect cells of amorphous In–Ga–Zn oxide (In:Ga:Zn = 2:1:1)", "cell": {"name": "cell 1", "atoms": "In36 Ga18 Zn18 O99", "side_Å": 13.07, "film's_density_g/cm³": 6.1}, "¹¹⁵In": {"columns": "the atom (and its neighbours), its shortest and longest bonds in Å, C_Q in MHz in r²SCAN, LAK, HSE06 and semicore r²SCAN, and η in r²SCAN", "rows": ["0 (6 O) 2.08 2.36 269 266 285 298 0.37", "1 (5 O) 2.05 2.27 -274 -270 -291 -303 0.75", "2 (5 O) 2.07 2.40 172 172 182 183 0.82", "3 (5 O) 2.11 2.22 254 251 267 281 0.34", "4 (5 O) 2.08 2.28 141 139 150 157 0.91", "5 (6 O) 2.11 2.53 -175 -174 -186 -195 0.72", "6 (5 O) 2.08 2.19 -140 -138 -151 -156 0.47", "7 (5 O) 2.03 2.38 -232 -230 -247 -246 0.28", "8 (6 O) 2.15 2.23 -61 -60 -65 -69 0.94", "9 (5 O) 2.07 2.22 -131 -129 -138 -145 0.39", "10 (5 O) 2.05 2.23 -254 -252 -266 -270 0.74", "11 (5 O) 2.10 2.23 43 43 45 -50 0.98", "12 (6 O) 2.07 2.40 262 261 276 283 0.77", "13 (5 O) 2.07 2.31 -250 -246 -266 -277 0.45", "14 (6 O) 2.15 2.27 -139 -137 -147 -169 0.61", "15 (5 O) 2.03 2.47 -314 -312 -335 -343 0.41", "16 (6 O) 2.11 2.28 211 209 223 236 0.88", "17 (5 O) 2.00 2.56 -156 -155 -163 -164 0.86", "18 (5 O) 2.06 2.33 -299 -296 -319 -324 0.85", "19 (5 O) 2.03 2.31 -118 -117 -123 -130 0.66", "20 (5 O) 2.08 2.19 -207 -206 -219 -232 0.62", "21 (4 O) 2.01 2.13 207 206 221 225 0.29", "22 (5 O) 2.05 2.20 227 226 239 251 0.31", "23 (6 O) 2.07 2.51 224 221 235 239 0.93", "24 (6 O) 2.08 2.38 207 204 218 232 0.56", "25 (5 O) 2.03 2.22 -201 -200 -211 -204 0.51", "26 (6 O) 2.12 2.24 122 120 129 129 0.12", "27 (6 O) 2.08 2.24 204 201 216 220 0.88", "28 (5 O) 2.06 2.17 -169 -168 -176 -180 0.47", "29 (5 O) 2.06 2.31 -161 -159 -169 -175 0.30", "30 (5 O) 2.04 2.23 172 169 182 206 0.44", "31 (6 O) 2.14 2.40 -199 -197 -209 -210 0.60", "32 (5 O) 2.06 2.47 283 279 298 318 0.27", "33 (5 O) 2.09 2.17 359 355 379 394 0.41", "34 (5 O) 2.08 2.17 126 123 131 135 0.70", "35 (5 O) 2.05 2.17 252 250 265 273 0.87"], "mean_size_of_C_Q_MHz": {"all": {"r²SCAN": 200, "LAK": 198, "HSE06": 212, "semicore r²SCAN": 219}, "the 24 with 5 O": {"r²SCAN": 206, "LAK": 204, "HSE06": 217, "semicore r²SCAN": 225}, "the 11 with 6 O": {"r²SCAN": 188, "LAK": 186, "HSE06": 199, "semicore r²SCAN": 207}}}, "⁷¹Ga": {"columns": "the atom (and its neighbours), its shortest and longest bonds in Å, C_Q in MHz in r²SCAN, LAK, HSE06 and semicore r²SCAN, and η in r²SCAN", "rows": ["36 (5 O) 1.84 2.23 -25.6 -25.9 -26.8 -27.7 0.90", "37 (4 O) 1.81 1.91 17.0 16.9 17.7 18.2 0.76", "38 (4 O) 1.80 1.86 -14.4 14.4 -15.0 16.2 1.00", "39 (6 O) 1.87 2.24 8.1 8.1 8.4 8.9 0.65", "40 (4 O) 1.82 1.91 20.6 20.7 21.3 22.5 0.44", "41 (5 O) 1.85 1.97 7.2 7.2 7.5 8.0 0.54", "42 (4 O) 1.83 1.87 14.4 14.6 14.8 15.3 0.53", "43 (5 O) 1.86 2.08 13.1 13.3 13.6 13.8 0.63", "44 (4 O) 1.81 1.88 11.4 11.5 12.0 12.3 0.78", "45 (4 O) 1.82 1.86 -15.0 -15.0 -15.6 -16.0 0.77", "46 (4 O) 1.84 1.89 21.1 21.0 21.7 23.4 0.15", "47 (5 O) 1.88 2.12 -26.6 -26.8 -27.6 -28.6 0.30", "48 (4 O) 1.82 1.94 -15.8 -15.9 -16.6 -17.3 0.97", "49 (4 O) 1.82 1.91 19.6 19.6 20.5 21.5 0.49", "50 (5 O) 1.91 2.07 13.4 13.4 13.9 14.9 0.61", "51 (4 O) 1.80 1.91 16.2 16.3 16.9 17.5 0.57", "52 (5 O) 1.85 2.32 -18.2 -18.5 -18.9 -19.3 0.83", "53 (4 O) 1.80 1.91 18.9 19.1 19.9 20.8 0.22"], "mean_size_of_C_Q_MHz": {"all": {"r²SCAN": 16.5, "LAK": 16.6, "HSE06": 17.1, "semicore r²SCAN": 17.9}, "the 11 with 4 O": {"r²SCAN": 16.8, "LAK": 16.8, "HSE06": 17.5, "semicore r²SCAN": 18.3}, "the 6 with 5 O": {"r²SCAN": 17.4, "LAK": 17.5, "HSE06": 18.0, "semicore r²SCAN": 18.7}}}, "⁶⁷Zn": {"columns": "the atom (and its neighbours), its shortest and longest bonds in Å, C_Q in MHz in r²SCAN, LAK, HSE06 and semicore r²SCAN, and η in r²SCAN", "rows": ["54 (3 O) 1.83 1.92 57.3 57.8 58.1 59.4 0.42", "55 (4 O) 1.92 2.00 -13.6 -13.8 -14.0 -14.8 0.82", "56 (4 O) 1.94 2.00 17.2 17.4 17.5 17.8 0.70", "57 (5 O) 2.01 2.15 -8.5 -8.7 -8.6 -9.2 0.75", "58 (4 O) 1.93 2.03 -15.5 -15.8 -16.1 -16.3 0.30", "59 (5 O) 1.98 2.22 18.1 18.6 18.4 19.1 0.30", "60 (4 O) 1.92 2.10 -23.7 -24.1 -24.8 -24.0 0.83", "61 (4 O) 1.95 2.03 -20.1 -20.5 -20.9 -21.2 0.38", "62 (4 O) 1.93 1.99 15.5 15.8 16.0 15.2 0.55", "63 (4 O) 1.89 2.16 48.0 49.0 48.3 49.5 0.17", "64 (4 O) 1.90 2.00 13.7 13.9 13.9 13.7 0.64", "65 (4 O) 1.92 2.02 -12.9 -13.2 -13.4 -13.5 0.80", "66 (5 O) 1.96 2.48 -10.7 -11.0 -11.1 -11.5 0.76", "67 (5 O) 2.01 2.13 -12.4 -12.7 -12.7 -12.9 0.66", "68 (4 O) 1.91 2.01 -8.4 -8.5 -8.7 9.2 0.94", "69 (4 O) 1.91 2.08 -21.6 -21.8 -22.5 -21.8 0.93", "70 (4 O) 1.94 2.11 31.2 31.8 31.5 33.3 0.40", "71 (4 O) 1.94 2.17 22.9 23.7 23.6 23.8 0.23"], "mean_size_of_C_Q_MHz": {"all": {"r²SCAN": 20.6, "LAK": 21.0, "HSE06": 21.1, "semicore r²SCAN": 21.5}, "the 13 with 4 O": {"r²SCAN": 20.3, "LAK": 20.7, "HSE06": 20.9, "semicore r²SCAN": 21.1}, "the 4 with 5 O": {"r²SCAN": 12.4, "LAK": 12.7, "HSE06": 12.7, "semicore r²SCAN": 13.2}}}, "¹⁷O": {"columns": "the atom (and its neighbours), its shortest and longest bonds in Å, C_Q in MHz in r²SCAN, LAK, HSE06 and semicore r²SCAN, and η in r²SCAN", "rows": ["72 (In3) 2.05 2.20 -3.93 -3.65 -4.18 -3.93 0.94", "73 (In3Ga) 1.97 2.30 2.40 2.26 2.49 2.40 0.60", "74 (In2Zn2) 1.91 2.28 2.22 2.15 -2.28 2.18 0.94", "75 (In2Ga) 1.85 2.15 4.44 4.06 4.70 4.45 0.51", "76 (In3) 2.01 2.12 5.00 4.49 5.32 4.99 0.47", "77 (InGaZn2) 1.87 2.17 3.15 2.91 3.32 3.15 0.83", "78 (In3) 2.08 2.14 5.44 5.13 5.73 5.42 0.47", "79 (In2GaZn) 1.91 2.53 4.44 4.18 4.60 4.43 0.22", "80 (InGaZn) 1.82 2.09 5.57 5.16 5.79 5.57 0.04", "81 (InGa2) 1.82 2.13 3.53 3.31 3.70 3.53 0.17", "82 (In2Ga) 1.87 2.13 2.21 1.99 2.34 2.20 0.83", "83 (In2Zn) 1.90 2.06 4.77 4.38 5.01 4.76 0.42", "84 (In2GaZn) 1.91 2.20 1.17 1.12 -1.20 1.17 0.96", "85 (In3Ga) 2.05 2.31 -2.65 -2.44 -2.85 -2.63 0.85", "86 (In2Ga) 1.97 2.07 4.16 3.73 4.39 4.15 0.31", "87 (In2Zn2) 2.05 2.23 -2.31 -2.16 -2.52 -2.32 0.88", "88 (In2Ga) 1.86 2.08 4.33 3.88 4.62 4.34 0.43", "89 (InGaZn) 1.94 2.10 -2.39 -2.18 -2.60 -2.41 0.86", "90 (InGaZn) 1.84 2.27 3.78 3.56 3.96 3.78 0.79", "91 (In2Zn) 1.89 2.14 4.45 4.17 4.67 4.43 0.68", "92 (In2Ga) 1.91 2.23 4.10 3.83 4.33 4.10 0.56", "93 (In3Ga) 1.96 2.35 3.66 3.49 3.74 3.63 0.41", "94 (In2GaZn) 1.92 2.27 -2.80 -2.69 -2.88 -2.80 0.31", "95 (In2GaZn) 1.84 2.34 2.90 2.67 3.08 2.90 0.55", "96 (In2Zn2) 1.97 2.24 -1.94 -1.77 -2.09 -1.93 0.95", "97 (In2Ga) 1.84 2.17 6.00 5.58 6.23 6.00 0.56", "98 (In2Ga2) 1.86 2.27 2.34 2.23 2.43 2.34 0.45", "99 (InGa2Zn) 1.91 2.31 2.59 2.36 2.76 2.61 0.78", "100 (InGa2) 1.82 2.21 5.10 4.90 5.23 5.11 0.59", "101 (In2GaZn) 1.92 2.56 3.70 3.44 3.85 3.68 0.58", "102 (In3) 2.07 2.18 4.55 4.16 4.81 4.55 0.28", "103 (InGaZn) 1.87 2.13 4.90 4.62 5.07 4.89 0.26", "104 (In2Zn) 2.00 2.11 -2.66 -2.61 -2.74 -2.65 0.91", "105 (In2GaZn) 2.03 2.15 2.69 2.49 2.86 2.69 0.52", "106 (In4) 2.10 2.38 -1.46 -1.25 -1.64 -1.44 0.95", "107 (In3Ga) 1.91 2.40 2.87 2.78 2.94 2.84 0.30", "108 (In2GaZn) 1.94 2.22 2.18 -2.02 2.35 2.17 0.94", "109 (In2Zn2) 1.95 2.11 2.24 2.04 2.36 2.24 0.65", "110 (In2Ga) 1.80 2.19 5.45 5.07 5.69 5.46 0.61", "111 (In2Zn2) 1.96 2.22 -3.09 -2.88 -3.22 -3.06 0.34", "112 (InGaZn) 1.82 2.11 2.20 1.99 2.35 2.21 0.65", "113 (In3) 2.00 2.07 5.08 4.60 5.43 5.08 0.38", "114 (In2Ga) 1.86 2.16 5.07 4.60 5.36 5.09 0.26", "115 (In2Ga2) 1.89 2.40 3.60 3.48 3.66 3.59 0.59", "116 (In3Zn) 1.93 2.51 -3.45 -3.33 -3.58 -3.41 0.53", "117 (In2Ga) 1.88 2.20 5.16 4.85 5.39 5.17 0.24", "118 (InGaZn) 1.80 2.10 4.45 4.15 4.61 4.45 0.57", "119 (In2Ga) 1.93 2.17 2.85 2.60 3.07 2.86 0.57", "120 (In3Zn) 1.92 2.28 1.78 1.67 1.83 1.77 0.56", "121 (InGaZn) 1.85 2.03 5.41 5.01 5.67 5.42 0.09", "122 (In2Ga) 1.85 2.07 4.72 4.36 4.95 4.72 0.45", "123 (In2Zn) 1.97 2.12 5.93 5.49 6.22 5.92 0.15", "124 (InGaZn) 1.81 2.05 5.44 5.06 5.65 5.43 0.49", "125 (InGaZn) 1.82 2.18 4.86 4.50 5.04 4.86 0.49", "126 (InGa2) 1.87 2.10 4.03 3.80 4.21 4.04 0.21", "127 (In2Ga) 1.91 2.09 4.45 4.18 4.61 4.45 0.41", "128 (InGaZn) 1.94 2.06 4.60 4.37 4.78 4.59 0.44", "129 (InGaZn2) 1.88 2.48 4.40 4.20 4.54 4.40 0.61", "130 (InGaZn) 1.86 2.18 4.66 4.36 4.86 4.65 0.77", "131 (In2Ga) 1.93 2.07 4.89 4.55 5.12 4.87 0.36", "132 (InGaZn) 1.84 2.07 4.94 4.54 5.15 4.92 0.69", "133 (InGaZn2) 1.92 2.11 2.88 2.68 3.04 2.87 0.64", "134 (InGa2) 1.81 2.12 5.22 4.80 5.46 5.23 0.68", "135 (In2GaZn) 1.85 2.38 3.24 3.09 3.31 3.24 0.59", "136 (InGaZn) 1.83 2.09 5.18 4.75 5.44 5.19 0.83", "137 (GaZn2) 1.82 2.00 -4.71 -4.43 -4.91 -4.71 0.84", "138 (In2Ga) 1.86 2.14 5.81 5.34 6.11 5.80 0.27", "139 (In2GaZn) 1.94 2.32 2.37 2.17 2.53 2.36 0.56", "140 (In2GaZn) 1.84 2.47 3.88 3.66 4.05 3.88 0.11", "141 (In2GaZn) 1.99 2.15 0.53 0.53 -0.61 0.51 0.87", "142 (In2Zn2) 1.93 2.33 2.19 1.93 2.37 2.19 0.90", "143 (Ga2Zn) 1.84 1.97 3.79 3.54 3.97 3.81 0.86", "144 (In3Zn) 1.97 2.22 -1.97 -1.89 -2.13 -1.96 0.68", "145 (In2GaZn) 1.88 2.17 -3.56 -3.38 -3.70 -3.56 0.56", "146 (In3) 2.07 2.17 4.32 4.05 4.56 4.31 0.52", "147 (In4) 2.08 2.47 2.88 2.52 3.12 2.88 0.25", "148 (In2GaZn) 1.88 2.40 3.46 3.27 3.61 3.47 0.68", "149 (Ga2Zn2) 1.88 2.23 1.77 1.70 1.83 1.77 0.59", "150 (In2Ga) 1.87 2.23 4.18 3.78 4.49 4.20 0.34", "151 (In2GaZn) 2.03 2.22 -2.97 -2.80 -3.15 -2.97 0.24", "152 (In3Zn) 1.96 2.25 2.44 2.40 2.53 2.44 0.58", "153 (In2Zn2) 1.92 2.17 1.48 1.48 -1.45 1.47 0.97", "154 (InGaZn) 1.82 2.15 3.75 3.45 3.94 3.76 0.66", "155 (In3Ga) 2.06 2.28 -1.90 -1.81 -1.97 -1.88 0.75", "156 (In2Ga) 1.82 2.23 4.41 4.07 4.66 4.42 0.50", "157 (InGaZn2) 1.87 2.18 -1.87 -1.73 -2.01 -1.89 0.75", "158 (In3Ga) 2.02 2.31 2.78 2.60 2.92 2.76 0.41", "159 (In2Zn) 1.98 2.20 1.86 1.71 1.98 1.86 0.68", "160 (In2GaZn) 1.85 2.17 2.12 -1.95 2.35 2.13 0.94", "161 (In2GaZn) 1.91 2.24 1.68 1.61 1.73 1.66 0.86", "162 (In3) 2.07 2.15 -5.16 -4.76 -5.44 -5.13 0.91", "163 (In4) 2.08 2.36 -1.84 -1.67 -1.97 -1.81 0.93", "164 (In2Ga2) 1.86 2.24 2.81 2.63 2.98 2.81 0.42", "165 (In3Zn) 2.02 2.21 1.98 1.83 2.10 1.98 0.43", "166 (InZn3) 2.01 2.13 -3.31 -3.15 -3.51 -3.30 0.83", "167 (In3Zn) 2.00 2.40 3.84 3.62 4.02 3.81 0.26", "168 (Ga2Zn) 1.85 2.06 4.46 4.21 4.61 4.48 0.36", "169 (InGaZn) 1.80 2.07 4.16 3.83 4.38 4.17 0.90", "170 (In2Zn) 1.83 2.17 4.76 4.44 4.94 4.76 0.24"], "mean_size_of_C_Q_MHz": {"all": {"r²SCAN": 3.57, "LAK": 3.32, "HSE06": 3.74, "semicore r²SCAN": 3.56}, "the 51 with 3 metals": {"r²SCAN": 4.46, "LAK": 4.13, "HSE06": 4.68, "semicore r²SCAN": 4.46}, "the 48 with 4 metals": {"r²SCAN": 2.62, "LAK": 2.46, "HSE06": 2.75, "semicore r²SCAN": 2.61}}}, "run_times": ["r²SCAN ground state, with core levels and field gradients, in VASP (171 atoms): 657 s on 16 vCPUs (AMD EPYC).", "LAK ground state, with core levels and field gradients, in VASP (171 atoms): 1,118 s on 16 vCPUs (AMD EPYC).", "HSE06 ground state, with core levels and field gradients, in VASP (171 atoms): 3,333 s on 16 vCPUs (AMD EPYC).", "semicore r²SCAN ground state, with core levels and field gradients, in VASP (171 atoms): 3,697 s on 16 vCPUs (AMD EPYC)."]}